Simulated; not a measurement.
{"formula": "PbHgNpCl6", "space_group": "P-31c", "property": "Bader charges", "method": {"name": "r²SCAN+rVV10, with Bader's analysis of the density", "program": "our DFT code", "known_error": "In our tests on over 100 crystals, our DFT code's and VASP's mean charges of an element differed by 0.01 e in the median, and by about 0.3 e at most, in perchlorates, where our DFT code's match a calculation with all the electrons."}, "notes": ["A Bader charge is not an oxidation state: in a salt it's usually smaller, and in an alloy it also counts how the atoms share the space.", "Our own script averages the atoms' charges, and gives any maximum of the density on a bond between two like atoms of a non-metal or metalloid to those atoms.", "The values leave out spin–orbit coupling.", "The remaining notes are on the crystal's structure and ground state.", "A partly filled 5f shell has several states in r²SCAN, and a calculation can end in one that is up to 0.1 eV per atom above the lowest, with another gap and another ranking of the magnetic orders.", "The ground state's moments on neptunium are the spins alone, without the orbital moments that spin–orbit coupling brings. The real moments on neptunium, and their order, may be quite different, or they may vanish.", "r²SCAN puts the filled 5f levels of neptunium too high and the empty ones too low, so the real gap may be much wider than r²SCAN's, as it was by 1.5 to 2 eV in our tests of three dioxides.", "r²SCAN+rVV10 can choose the wrong magnetic order, or give one to a crystal that really has none."], "caution": "The crystal's structure or ground state is in some doubt; see the notes after the results.", "values": {"mean_charges_e": {"Pb": 1.36, "Hg": 0.08, "Np": 2.3, "Cl": -0.62}, "mean_basin_volumes_Å3": {"Pb": 25.0, "Hg": 43.3, "Np": 18.7, "Cl": 34.7}}, "structure": {"cell": {"a": 7.386, "c": 13.378}, "sites": [["Pb", "2c", "1/3", "2/3", 0.25], ["Hg", "2b", 0, 0, 0], ["Np", "2d", "2/3", "1/3", 0.25], ["Cl", "12i", 0.0274, 0.3972, 0.6365]], "relaxed_in": "r²SCAN+rVV10", "starting_structure": "a calculated one from the Alexandria database"}, "ground_state": {"method": "r²SCAN+rVV10", "program": "our DFT code", "energy_above_hull_meV_per_atom": 178, "magnetic_order": "ferromagnetic", "kind_of_order_is_decided_in_this_method": false}, "notes_on_the_results": {"notes": ["The basins leave out 7% of the cell, where the density is under 0.001 electrons per bohr³.", "The remaining notes are on the crystal's structure and ground state.", "The crystal's relaxation moved far from the starting structure.", "The crystal's strongest bonds, judged by their lengths, formed layers before its relaxation, and now form a three-dimensional network.", "The magnetic order is undecided, since the lowest states are too close to rank with confidence. The spins lie 7.4 Å or more apart and hardly couple, so they would be paramagnetic at all but the lowest temperatures."]}, "run_times": {"this_property": ["Our DFT code, r²SCAN+rVV10 single point with Bader charges (18 atoms, 75 k-points, spin-polarised): 93 s on 16 vCPUs (Intel Xeon)."]}}